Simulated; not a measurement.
{"formula": "Pr5Ru2O12", "space_group": "C2/m", "property": "magnetic ordering temperature, exchange couplings and magnons", "method": {"name": "r²SCAN fit to collinear orders' energies, with a classical Monte Carlo", "program": "Our DFT code and UppASD 6.0.2", "known_error": "On insulators in our tests, it came within a quarter of the measured ordering temperature for 8 of 17, and was mostly too high."}, "notes": ["The couplings are from the energies of collinear orders, with the relaxed crystal held. 15 runs were made, in cells of up to 38 atoms. The k-meshes have 18 to 36 points.", "The Curie–Weiss temperature is much rougher than an ordering temperature, and can have the wrong sign where couplings compete.", "A coupling's neighbours are the number of such pairs that an atom of its first site has, on average.", "With the same couplings, quantum spins S would have mean-field and Curie–Weiss temperatures (S + 1)/S times as large as these classical ones.", "The remaining notes are on the crystal's structure and ground state.", "Pr is calculated as trivalent, with its 4f electrons held in the core, so their moment and levels are left out. Its PAW file is pslibrary's, regenerated with an added f projector that was set by agreement with VASP.", "Pr's filled 4f level can really lie above the anions' bands, and narrow the gap greatly.", "r²SCAN can choose the wrong magnetic order, or give one to a crystal that really has none."], "caution": "Some of these results are doubtful; see the notes after them.", "structure": {"cell": {"a": 12.854, "b": 5.998, "c": 7.697, "beta": 107.4}, "sites": [["Pr", "2a", 0, 0, 0], ["Pr", "4i", 0.3068, 0, 0.1434], ["Pr", "4i", 0.3087, 0, 0.6664], ["Ru", "4h", 0, 0.2353, 0.5], ["O", "4i", 0.0009, 0, 0.6824], ["O", "4i", 0.5, 0, 0.3328], ["O", "8j", 0.1547, 0.2506, 0.0778], ["O", "8j", 0.1576, 0.2543, 0.5775]], "relaxed_in": "r²SCAN", "starting_structure": "a calculated one from the Materials Project"}, "values": {"neel_temperature_without_4f_moments_K": null, "mean_field_temperature_without_4f_moments_K": 600, "curie_weiss_temperature_without_4f_moments_K": 413, "model_keeps_the_order": true, "magnon_bandwidth_meV": 229, "fastest_magnon_speed_km_per_s": 17, "mean_spins_with_what_they_induce_μB": {"Ru": 2.5}, "chief_couplings": [{"pair": "Ru–Ru", "distance_Å": 2.82, "neighbours": 1, "spins": "parallel", "J_meV": 130.9}, {"pair": "Ru–Ru", "distance_Å": 3.18, "neighbours": 1, "spins": "opposed", "J_meV": -18.8}, {"pair": "Ru–Ru", "distance_Å": 6.0, "neighbours": 2, "spins": "opposed", "J_meV": -2.7}]}, "ground_state": {"method": "r²SCAN", "program": "our DFT code", "energy_above_hull_meV_per_atom": 0, "magnetic_order_without_4f_moments": "antiferromagnetic"}, "notes_on_the_results": {"notes": ["They are fitted to E = −Σ J e·e over pairs of unit vectors, so a positive J favours parallel spins. There are 6 couplings, out to 7.7 Å, which take in those of longer bonds. Of the couplings, 3 are too small to tell from none, and taken as none. The fit misses the energies by 2.0 meV per spin, where those energies span 150 meV per spin. So large a misfit could hide weak couplings that matter, so the results are rough. The 4f spins of Pr are left out, since those electrons are held in the core. So these results are for the other spins alone. In the real crystal the 4f spins couple to those, which can change the order, its temperature and its magnons, most where the other spins' own couplings are weak.", "All of one atom's couplings add up to: Ru +155 meV. In such a sum each counts as positive where it favours this order. In the model, parallel spins lie 24 meV per spin above this order, with the structure held.", "In the model this order is stable against every small turn, so no spiral, canting or other order lies lower.", "In a classical Monte Carlo (UppASD) it orders at 16 K, against 600 K in mean field. Its couplings of over a twentieth of the strongest join the spins only into chains. The Monte Carlo's figure then rests on what little holds the order together, and on the shape of the sample that was simulated, so it isn't given as a value. Whether and where the real crystal orders would also depend on quantum fluctuations and on the anisotropy, which is left out.", "The magnons are from linear spin-wave theory without anisotropy. The long waves' speed in the slowest direction couldn't be settled.", "The remaining notes are on the crystal's structure and ground state.", "Without a U, the gap in r²SCAN of a compound with moments on an open d shell can be several times too narrow.", "The ground state leaves out spin–orbit coupling, which is strong on Ru, and can change or remove the moments, and with them the order and any gap."]}, "run_times": {"this_property": ["Our DFT code, r²SCAN single point, 13 runs (38 atoms, spin-polarised): from 10 s to 23 s (both of those: 24 k-points) on 16 vCPUs (AMD EPYC), summing to 3.5 min.", "Our DFT code, r²SCAN single point, 2 runs (19 atoms, 36 k-points, spin-polarised): 18 to 27 s each on 4 vCPUs (AMD EPYC).", "UppASD, classical Heisenberg Monte Carlo temperature scan with the model's ground state and spin waves (4 spins and 8 couplings per cell, supercells of some thousands of spins): 20 s on 16 vCPUs (Intel Xeon).", "Together these used 64 vCPU-minutes."]}}